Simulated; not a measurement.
{"property": "adsorption energy", "adsorbate": "SiMe3Cl", "adsorbate_name": "chlorotrimethylsilane", "adsorbate_formula": "C3H9ClSi", "surface": "a free monolayer of MoS₂", "series": ["Adsorption of trimethylsilyl compounds, Me3SiX, on a free monolayer of MoS₂, changing the group X", "Adsorption of the methylchlorosilanes on a free monolayer of MoS₂, changing the number of Cl", "Adsorption of SiMe3Cl on layered materials, changing the material"], "definition": "The energy of the slab with one adsorbate, less those of the relaxed clean slab and the free adsorbate, so that a negative one means binding. It has no zero-point, thermal or spin–orbit term.", "method": "Plane-wave PAW DFT, with a dipole correction and Gaussian smearing of 0.01 eV, extrapolated to none. r²SCAN+rVV10 relaxed the slabs at a cutoff of 570 eV with a shifted 2×2 mesh. rev-vdW-DF2, RPBE-D3, HSE06-D3 and ωB97M-V are self-consistent single points on those structures, at 510 eV (570 for ωB97M-V). D3 is the dftd3 library's, with zero damping for RPBE and Becke–Johnson damping for HSE06. The free adsorbate is in a box, at Γ, relaxed from a conformer that the learned potential OrbMol chose. The DFT code's cutoffs are the middle of a smooth edge, and its single points have its search for lower electronic states. The slab's runs have no spin, and that with the adsorbate was tested for a magnetic state.", "slab": "The sheet has the bulk crystal's lattice, and one atom is held so that it can't drift. Its cell has 32 S and 16 Mo, and one adsorbate on one side, which is 0.72 per nm².", "search": "The learned potential PET-MAD with D3 and another learned potential proposed poses from 240 starts and 48 further moves. DFT took a few steps in 10 trials, and went on to relax 4. The search was for the whole molecule, and didn't look for its reactions, whose products may lie much lower. Starts were put in contact, so a barrier may lie between the gas and a structure here.", "known_errors": "Against 9 measured energies of hydrocarbons, N₂ and CO on graphite or graphene, r²SCAN+rVV10 passed our check. It missed them by 0.01 eV on average (3% of their mean), and changes between like cases by 0.02 eV (7%). The other methods' errors in the energies were 6% in rev-vdW-DF2 and 6% in RPBE-D3. None of those adsorbates had Cl or Si, so this case counts as unchecked. In 76 adsorptions of molecules on silicon and, less often, its oxide and nitride, mostly weak ones, the mean differences from our values corrected to CCSD(T) were 8% (0.05 eV) for r²SCAN+rVV10, 10% for rev-vdW-DF2, 12% for ωB97M-V, 15% for RPBE-D3 and 17% for HSE06-D3. In 70 random cases, two searches that were at least as thorough as this one differed by over 0.05 eV in five (by up to 1.2 eV, or about 50%), and in a sixth only one of them found a minimum with the molecule whole. So a lower structure is missed in a few per cent or more. In 25 cases, 1.3 to 2 times the area moved the energy by 0.02 eV on average (1%), and 0.19 at most. In 27 cases on nine crystalline faces, a slab half as thick again moved it by 0.01 eV on average (1%) and 0.08 at most, but on rutile TiO₂(110) the thickness moved it by up to 0.3 eV (12%).", "adsorption_energy_eV": {"r²SCAN+rVV10": -0.37, "rev-vdW-DF2": -0.37, "RPBE-D3": -0.43, "HSE06-D3": -0.57, "ωB97M-V": -0.46}, "agreement": "The 5 functionals agree on the sign. They span 0.20 eV, or 54% of r²SCAN+rVV10's value.", "in_r²SCAN+rVV10": {"geometry": {"about": "A bond here is a distance within 0.4 Å of the sum of two covalent radii, or 0.3 Å with H.", "binding": "No atom of it is within bonding distance of the surface, and it has no ordinary hydrogen bond.", "pair_that_comes_nearest_to_a_bond_ang": {"adsorbate Cl to surface S": 3.63}, "height_of_its_lowest_Cl_over_the_outermost_S_ang": 3.22, "largest_move_in_the_slab_but_for_H_ang": {"S": 0.0}, "shortest_distance_to_its_periodic_images_ang": 7.82}, "parts_of_the_energy_eV": {"straining_the_slab": 0.0, "straining_the_adsorbate": 0.0, "joining_the_two_in_those_shapes": -0.37}, "rVV10's_term_within_the_whole_eV": -0.29, "bader_charges_e": {"net_on_the_adsorbate's_atoms": 0.0}, "dipole_of_the_free_adsorbate_debye": 2.26, "shift_of_the_vacuum_level_on_adsorption_eV": -0.29, "structure": {"about": "In Å, from the slab's nearest atom, with z along the outward normal.", "cell_ang": [[12.693, 0.0, 0.0], [-6.346, 10.992, 0.0], [0.0, 0.0, 24.0]], "adsorbate": ["Si 0.04 1.73 4.08", "C 0.04 3.50 3.53", "H -0.82 4.04 3.96", "H 0.95 4.01 3.84", "H -0.04 3.57 2.44", "C 0.23 1.58 5.92", "H -0.62 2.04 6.43", "H 0.27 0.53 6.23", "H 1.14 2.07 6.26", "C -1.47 0.82 3.48", "H -1.43 -0.24 3.72", "H -2.38 1.24 3.93", "H -1.57 0.91 2.39", "Cl 1.70 0.81 3.22"], "nearest_atoms_of_the_slab": ["S 0.00 0.00 0.00", "S -1.59 2.75 0.00", "S -3.18 0.00 0.00", "S 1.59 2.75 0.00", "S 0.00 5.50 0.00", "S 3.17 0.00 0.00", "Mo -1.59 0.92 -1.55", "Mo 0.00 3.67 -1.55", "S -1.59 -2.75 0.00", "S -4.76 2.75 0.00"]}}, "orbital_levels_from_the_vacuum_eV": {"about": "A thin slab's edges differ from a thick crystal's, and may be those of either face. An empty level within 1.2 eV of the vacuum is left out.", "r²SCAN+rVV10": {"clean_slab_over_the_whole_zone": {"highest_filled": -6.16, "lowest_empty": -4.4}, "free_adsorbate": {"highest_filled": -7.3}, "clean_slab_on_the_mesh": {"highest_filled": -6.19, "lowest_empty": -4.34}, "with_the_adsorbate_on_the_mesh": {"highest_filled": -5.88, "lowest_empty": -4.04, "shares_of_those_on_the_adsorbate": [0.01, 0.0]}}, "HSE06": {"clean_slab_over_the_whole_zone": {"highest_filled": -6.38, "lowest_empty": -4.23}, "free_adsorbate": {"highest_filled": -7.95}, "clean_slab_on_the_mesh": {"highest_filled": -6.44, "lowest_empty": -4.16}, "with_the_adsorbate_on_the_mesh": {"highest_filled": -6.16, "lowest_empty": -3.88, "shares_of_those_on_the_adsorbate": [0.0, 0.0]}}}, "runs_below": "They are those on the slab with its adsorbate, and any that ran out of memory. The references' had like inputs, and are left out with their warnings. The first steps were stopped after six on purpose, which the DFT code can call a failure.", "run_times": ["relaxations with a learned potential, and not DFT (62 atoms): 30 s on one shared H100.", "search for poses with the learned potential PET-MAD-S 1.6.0 and D3 (62 atoms): 657 s on 16 vCPUs (AMD EPYC).", "r²SCAN+rVV10 first steps from several poses in the DFT code, 3 runs (62 atoms): 257 to 583 s each on 8 vCPUs (AMD EPYC).", "r²SCAN+rVV10 relaxation, 4 runs (62 atoms): 52 to 75 s each on 8 vCPUs (AMD EPYC).", "r²SCAN+rVV10 single point, 2 runs (62 atoms): 671 to 765 s each on 8 vCPUs (AMD EPYC).", "rev-vdW-DF2 and RPBE single points (62 atoms): 64 s on 8 vCPUs (AMD EPYC).", "HSE06 single point (62 atoms): 21 s on one H200.", "ωB97M-V single point (62 atoms): 39 s on one H200."]}